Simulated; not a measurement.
{"formula": "C10H20N2O2", "space_group": "P-1", "property": "orbital make-up of the electronic states", "method": {"name": "r²SCAN+rVV10, with Löwdin's projections of the states", "program": "our DFT code", "known_error": "In our tests on 61 crystals, our DFT code and VASP agreed within 0.05 eV on a centre and 1 point on a share nine times in ten, but another choice of orbitals often changes a share by 10 to 60% of itself, and typically moves a centre by 0.1 eV, or by 0.3 for an early metal's d and 0.7 for a metal's p."}, "notes": ["Our DFT code projects the states on free atoms' orbitals, made orthogonal by Löwdin's method, and our own script averages over energy, so counts and shares are approximate.", "A shell's centre is the mean energy of the middle 80% of its filled states, over all its element's atoms, and its marks are the means around their 10% and 90% points. Its count includes its share of the bonds, so a formally empty shell has one too.", "Energies are from the valence-band top, and states are counted down to −12 eV. A shell may have gaps between its marks, so its centre is a mean and needn't be a level. Weight in a distant band can pull a mark far out, and the centre too.", "The shares of the highest filled and the lowest empty state are means over any states that are degenerate with them. Those within 0.3 eV can differ, since a flatter band nearby can outweigh that state.", "The rest of the states lies in shells that aren't named, such as most elements' outer s, or in no orbital, as between the atoms.", "The remaining notes are on the crystal's structure and ground state.", "In a crystal of molecules, the gap in r²SCAN+rVV10 was typically 35 to 45% narrower than by G₀W₀ in our tests."], "caution": "Some of these results are doubtful; see the notes after them.", "structure": {"cell": {"a": 4.637, "b": 9.429, "c": 12.887, "alpha": 79.2, "beta": 90.68, "gamma": 82.85}, "sites": [["C", "2i", 0.001, 0.2536, 0.4275], ["C", "2i", 0.0153, 0.2119, 0.2414], ["C", "2i", 0.0284, 0.1951, 0.0504], ["C", "2i", 0.1418, 0.835, 0.849], ["C", "2i", 0.1448, 0.8102, 0.6547], ["C", "2i", 0.1885, 0.9948, 0.8226], ["C", "2i", 0.3693, 0.3784, 0.7661], ["C", "2i", 0.4225, 0.1933, 0.5569], ["C", "2i", 0.469, 0.5509, 0.158], ["C", "2i", 0.4612, 0.6343, 0.3332], ["H", "2i", 0.086, 0.8316, 0.0166], ["H", "2i", 0.0196, 0.936, 0.1986], ["H", "2i", 0.0423, 0.3271, 0.218], ["H", "2i", 0.0634, 0.3095, 0.0303], ["H", "2i", 0.1524, 0.9262, 0.6259], ["H", "2i", 0.2852, 0.0275, 0.8908], ["H", "2i", 0.1589, 0.4433, 0.7418], ["H", "2i", 0.1934, 0.3906, 0.5511], ["H", "2i", 0.3322, 0.0175, 0.7567], ["H", "2i", 0.2331, 0.1499, 0.254], ["H", "2i", 0.3555, 0.7685, 0.863], ["H", "2i", 0.2535, 0.6108, 0.1354], ["H", "2i", 0.2418, 0.1289, 0.0605], ["H", "2i", 0.2915, 0.0664, 0.4567], ["H", "2i", 0.2652, 0.7128, 0.3154], ["H", "2i", 0.3669, 0.7547, 0.6671], ["H", "2i", 0.3247, 0.2703, 0.8048], ["H", "2i", 0.3953, 0.5287, 0.3681], ["H", "2i", 0.4394, 0.4397, 0.1947], ["H", "2i", 0.4125, 0.4541, 0.9143], ["O", "2i", 0.0805, 0.6236, 0.5564], ["O", "2i", 0.3719, 0.9018, 0.4078], ["N", "2i", 0.2371, 0.1658, 0.4785], ["N", "2i", 0.3636, 0.3202, 0.5882]], "relaxed_in": "r²SCAN+rVV10", "starting_structure": "a measured one from the Crystallography Open Database"}, "values": {"filled_shells": {"C 2p": {"electrons_per_atom": 2.9, "centre_eV": -4.22, "lower_mark_eV": -8.2, "upper_mark_eV": -1.9}, "H 1s": {"electrons_per_atom": 0.7, "centre_eV": -4.77, "lower_mark_eV": -10.3, "upper_mark_eV": -1.9}, "O 2p": {"electrons_per_atom": 4.7, "centre_eV": -2.62, "lower_mark_eV": -6.3, "upper_mark_eV": -0.2}, "N 2p": {"electrons_per_atom": 3.9, "centre_eV": -5.05, "lower_mark_eV": -10.1, "upper_mark_eV": -0.2}}, "shares_within_0.3_eV_of_the_valence_band_top_percent": {"O 2p": 42, "N 2p": 37, "C 2p": 14, "H 1s": 4, "the rest": 3}, "shares_within_0.3_eV_of_the_conduction_band_bottom_percent": {"C 2p": 56, "O 2p": 26, "N 2p": 9, "H 1s": 4, "the rest": 6}, "shares_of_the_highest_filled_state_percent": {"N 2p": 60, "O 2p": 20, "C 2p": 13, "H 1s": 5, "the rest": 2}, "shares_of_the_lowest_empty_state_percent": {"C 2p": 54, "O 2p": 29, "N 2p": 7, "H 1s": 4, "the rest": 6}}, "ground_state": {"method": "r²SCAN+rVV10", "program": "our DFT code", "energy_above_hull_meV_per_atom": 69, "magnetic_order": "none"}, "notes_on_the_results": {"notes": ["What a shell has below the lowest energy that is counted, as in the 2s bands of N, O and F, is left out, so its count can be short. That limit may run through a band here, so the marks and centres of H 1s and N 2p may depend on it.", "The remaining notes are on the crystal's structure and ground state.", "Its volume ends 7% smaller than in the measured structure from which it began. The calculation leaves out thermal and zero-point expansion."]}, "run_times": {"this_property": ["Our DFT code, r²SCAN+rVV10 single point with density of states (68 atoms, 54 k-points, 360-point k-mesh for the density of states): 2.4 min on 16 vCPUs (AMD EPYC)."]}}